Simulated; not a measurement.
{"formula": "Ba2CuMgSb2F14", "space_group": "P-1", "property": "electric field gradients and quadrupole couplings", "method": {"name": "r²SCAN+U (U = 3 eV on Cu)", "program": "dft", "known_error": "In our tests on 74 crystals, none a known magnet or with a U, 83 quadrupole couplings lay typically 10% from the measured ones, but small ones can be far off, and in four salts with nearly degenerate d orbitals Fe's Mössbauer splittings were mostly 1.6 to 3 times too large."}, "notes": ["The gradients are for atoms at rest. Vzz is the tensor's principal value of largest size. A coupling is the size of eQVzz/h, for the isotope's tabulated quadrupole moment Q (Stone, IAEA, INDC(NDS)-0833, 2021). A site's number counts its element's sites in the structure's order.", "Spin–orbit coupling is left out, which can move the gradients at and beside Sb. In our tests it moved some heavy elements' by next to nothing, and Bi's in Bi₂Se₃ by over half.", "The gradients are those of the magnetic state, whose order, uneven filling of the orbitals or slight distortion can give a site a gradient or an asymmetry that the structure's symmetry forbids. Where it makes a site's atoms differ, the largest is given. An NQR line leaves out the hyperfine field of that order, which would split it.", "The remaining notes are on the crystal's structure and ground state.", "In our tests on five chlorides and bromides, the gap in r²SCAN with a U was up to 1.5 eV too narrow. We have tested no fluoride, whose gap may be several eV too narrow.", "r²SCAN+U can choose the wrong magnetic order, or give one to a crystal that really has none."], "caution": "Some of these results are doubtful; see the notes after them.", "structure": {"cell": {"a": 5.115, "b": 7.589, "c": 16.432, "alpha": 88.7, "beta": 88.82, "gamma": 72.03}, "sites": [["Ba", "2i", 0.2538, 0.3377, 0.1225], ["Ba", "2i", 0.3614, 0.3542, 0.6299], ["Cu", "1a", 0, 0, 0], ["Cu", "1b", 0, 0, 0.5], ["Mg", "2i", 0.0403, 0.002, 0.771], ["Sb", "2i", 0.3774, 0.2124, 0.3681], ["Sb", "2i", 0.4321, 0.2529, 0.8764], ["F", "2i", 0.0719, 0.2085, 0.2529], ["F", "2i", 0.093, 0.2773, 0.9492], ["F", "2i", 0.0835, 0.0445, 0.1114], ["F", "2i", 0.1808, 0.4897, 0.3908], ["F", "2i", 0.2159, 0.8967, 0.4106], ["F", "2i", 0.1437, 0.3562, 0.7916], ["F", "2i", 0.2201, 0.1693, 0.511], ["F", "2i", 0.295, 0.796, 0.2442], ["F", "2i", 0.2679, 0.0247, 0.6786], ["F", "2i", 0.3637, 1.0095, 0.8353], ["F", "2i", 0.3726, 0.8588, 0.9852], ["F", "2i", 0.3027, 0.5451, 0.903], ["F", "2i", 0.3193, 0.7208, 0.5761], ["F", "2i", 0.5037, 0.3356, 0.2696]], "relaxed_in": "r²SCAN+U (U = 3 eV on Cu)", "starting_structure": "a calculated one from the Materials Project"}, "values": {"sites": {"Ba1": {"Vzz_1e21_V_per_m2": -10.0, "asymmetry": 0.23, "isotope": "137Ba", "quadrupole_coupling_size_MHz": 57.1, "highest_NQR_line_MHz": 28.8}, "Ba2": {"Vzz_1e21_V_per_m2": 9.44, "asymmetry": 0.98, "isotope": "137Ba", "quadrupole_coupling_size_MHz": 53.9, "highest_NQR_line_MHz": 31.0}, "Cu1": {"Vzz_1e21_V_per_m2": -19.8, "asymmetry": 0.24, "Vzz_axis": "at 90° to its shortest bond (to F)", "isotope": "63Cu", "quadrupole_coupling_size_MHz": 105, "highest_NQR_line_MHz": 53.1}, "Cu2": {"Vzz_1e21_V_per_m2": -16.8, "asymmetry": 0.15, "Vzz_axis": "at 89° to its shortest bond (to F)", "isotope": "63Cu", "quadrupole_coupling_size_MHz": 89.5, "highest_NQR_line_MHz": 44.9}, "Mg": {"Vzz_1e21_V_per_m2": -1.08, "asymmetry": 0.29, "isotope": "25Mg", "quadrupole_coupling_size_MHz": 5.17, "highest_NQR_line_MHz": 1.53}, "Sb1": {"Vzz_1e21_V_per_m2": -24.1, "asymmetry": 0.09, "isotope": "121Sb", "quadrupole_coupling_size_MHz": 317, "highest_NQR_line_MHz": 94.8}, "Sb2": {"Vzz_1e21_V_per_m2": -22.7, "asymmetry": 0.2, "isotope": "121Sb", "quadrupole_coupling_size_MHz": 298, "highest_NQR_line_MHz": 88.8}, "F1": {"Vzz_1e21_V_per_m2": 3.22, "asymmetry": 0.79}, "F2": {"Vzz_1e21_V_per_m2": 8.84, "asymmetry": 0.15}, "F3": {"Vzz_1e21_V_per_m2": 7.75, "asymmetry": 0.31}, "F4": {"Vzz_1e21_V_per_m2": 7.6, "asymmetry": 0.32}, "F5": {"Vzz_1e21_V_per_m2": 9.36, "asymmetry": 0.2}, "F6": {"Vzz_1e21_V_per_m2": 9.78, "asymmetry": 0.2}, "F7": {"Vzz_1e21_V_per_m2": 7.55, "asymmetry": 0.53}, "F8": {"Vzz_1e21_V_per_m2": 3.65, "asymmetry": 0.95}, "F9": {"Vzz_1e21_V_per_m2": 5.9, "asymmetry": 0.87}, "F10": {"Vzz_1e21_V_per_m2": 9.06, "asymmetry": 0.65}, "F11": {"Vzz_1e21_V_per_m2": 9.46, "asymmetry": 0.26}, "F12": {"Vzz_1e21_V_per_m2": 4.86, "asymmetry": 0.42}, "F13": {"Vzz_1e21_V_per_m2": 9.44, "asymmetry": 0.24}, "F14": {"Vzz_1e21_V_per_m2": 9.58, "asymmetry": 0.21}}}, "ground_state": {"method": "r²SCAN+U", "program": "dft", "energy_above_hull_meV_per_atom": 78, "magnetic_order": "ferromagnetic", "kind_of_order_is_decided_in_this_method": false}, "notes_on_the_results": {"notes": ["By Löwdin's projections, Cu1's d orbitals hold 9.16 electrons, and dxy + dx²−y² − (dxz + dyz)/2 − dz² is −0.76, with z along the axis of Vzz; Cu2's d orbitals hold 9.17 electrons, and dxy + dx²−y² − (dxz + dyz)/2 − dz² is −0.74, with z along the axis of Vzz. These counts move charge from anions to cations, so they compare only between sites with like neighbours, and to about 0.03 electron. A positive imbalance makes Vzz more positive, but uneven p orbitals, which aren't counted, often outweigh it.", "Where the asymmetry is near 1, Vzz's sign and axis say little.", "The remaining notes are on the crystal's structure and ground state.", "The crystal's relaxation moved far from the starting structure.", "The magnetic order is undecided, since the lowest states are too close to rank with confidence.", "The electrons with a U may settle in several states, and this is the lowest that a search found in this cell."]}, "run_times": {"this_property": ["r²SCAN+U single point with electric field gradients (40 atoms, 96 k-points, spin-polarised): 4.5 min on 16 vCPUs (Intel Xeon).", "r²SCAN+U single point (40 atoms, 96 k-points, spin-polarised): 5.6 min on 16 vCPUs (Intel Xeon).", "Together these used 2.7 vCPU-hours."]}}